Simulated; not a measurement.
{"formula": "Na3TiP3O9N", "space_group": "P1", "property": "magnetic ordering temperature, exchange couplings and magnons", "method": {"name": "r²SCAN+U (U = 1.4 eV on Ti) fit to collinear orders' energies, with a classical Monte Carlo", "program": "The DFT code and UppASD 6.0.2", "known_error": "On oxides and fluorides with a U it was mostly too low, and came within a quarter of the measured ordering temperature for 7 of 9 in our first test but only 1 of 11 in a second, where it gave 0.1 to 2 times the measured one, and it was far too high for a ferromagnetic iodide."}, "notes": ["These values belong to the calculated collinear order, which may well not be the real one, and another order would have others.", "The couplings are from the energies of collinear orders, with the relaxed crystal held. 24 runs were made, in cells of up to 136 atoms. The k-meshes have 8 to 16 points.", "The model leaves out anisotropy, which can hold a collinear order against a small gain.", "The Curie–Weiss temperature is much rougher than an ordering temperature, and can have the wrong sign where couplings compete.", "A coupling's neighbours are the number of such pairs that an atom of its first site has, on average.", "With the same couplings, quantum spins S would have mean-field and Curie–Weiss temperatures (S + 1)/S times as large as these classical ones.", "With a U the couplings and magnons may still be too strong. Classical spins order too low, which can hide that in the temperature.", "An element's sites are numbered as they come in the structure.", "The remaining notes are on the crystal's structure and ground state.", "r²SCAN+U can choose the wrong magnetic order, or give one to a crystal that really has none.", "A U can give moments to a compound with one d electron that really has none, as it does the metal SrVO₃, and VO₂, whose ions really pair.", "With a U, an order of the d orbitals can distort a crystal far more than it really does."], "caution": "The crystal's structure or ground state is in some doubt; see the notes after the results.", "structure": {"cell": {"a": 9.471, "b": 9.537, "c": 9.575, "alpha": 89.87, "beta": 89.8, "gamma": 89.92}, "sites": [["Na", "1a", 0, 0, 0], ["Na", "1a", 0.0124, 0.4884, 0.4974], ["Na", "1a", 0.108, 0.6011, 0.1005], ["Na", "1a", 0.2058, 0.8002, 0.7988], ["Na", "1a", 0.3053, 0.2982, 0.1848], ["Na", "1a", 0.4023, 0.1006, 0.8837], ["Na", "1a", 0.4975, 0.9873, 0.4884], ["Na", "1a", 0.5097, 0.5021, 0.9897], ["Na", "1a", 0.6087, 0.3842, 0.3879], ["Na", "1a", 0.7059, 0.1874, 0.6834], ["Na", "1a", 0.8041, 0.6882, 0.3003], ["Na", "1a", 0.898, 0.8865, 0.5984], ["Ti", "1a", 0.0856, 0.0748, 0.4161], ["Ti", "1a", 0.424, 0.5747, 0.5721], ["Ti", "1a", 0.5865, 0.9143, 0.072], ["Ti", "1a", 0.9229, 0.4139, 0.9138], ["P", "1a", 0.092, 0.157, 0.7427], ["P", "1a", 0.1675, 0.747, 0.4027], ["P", "1a", 0.2516, 0.4051, 0.824], ["P", "1a", 0.2568, 0.9062, 0.1576], ["P", "1a", 0.3402, 0.2455, 0.5798], ["P", "1a", 0.4161, 0.6584, 0.2451], ["P", "1a", 0.5899, 0.8272, 0.744], ["P", "1a", 0.6704, 0.2418, 0.0821], ["P", "1a", 0.7536, 0.5792, 0.6577], ["P", "1a", 0.7553, 0.078, 0.3271], ["P", "1a", 0.8383, 0.741, 0.9024], ["P", "1a", 0.9178, 0.3253, 0.2415], ["O", "1a", 0.0005, 0.3663, 0.1113], ["O", "1a", 0.0098, 0.1147, 0.6123], ["O", "1a", 0.0229, 0.2615, 0.3467], ["O", "1a", 0.0482, 0.6865, 0.3191], ["O", "1a", 0.1175, 0.4823, 0.8701], ["O", "1a", 0.1284, 0.8808, 0.4826], ["O", "1a", 0.1543, 0.0136, 0.2183], ["O", "1a", 0.1789, 0.0405, 0.8051], ["O", "1a", 0.1914, 0.8235, 0.041], ["O", "1a", 0.2261, 0.6406, 0.5065], ["O", "1a", 0.2821, 0.1375, 0.4767], ["O", "1a", 0.3237, 0.3271, 0.9401], ["O", "1a", 0.332, 0.5411, 0.1819], ["O", "1a", 0.3507, 0.5152, 0.7588], ["O", "1a", 0.3757, 0.3778, 0.4981], ["O", "1a", 0.3922, 0.9833, 0.1146], ["O", "1a", 0.4595, 0.1849, 0.664], ["O", "1a", 0.4828, 0.7694, 0.6392], ["O", "1a", 0.4943, 0.6169, 0.3792], ["O", "1a", 0.5096, 0.8658, 0.8765], ["O", "1a", 0.5241, 0.7172, 0.1418], ["O", "1a", 0.5524, 0.3089, 0.1634], ["O", "1a", 0.6207, 0.5005, 0.6138], ["O", "1a", 0.6275, 0.1123, 0.9996], ["O", "1a", 0.6507, 0.9718, 0.2669], ["O", "1a", 0.6749, 0.9443, 0.6802], ["O", "1a", 0.6887, 0.1617, 0.443], ["O", "1a", 0.7353, 0.3474, 0.9781], ["O", "1a", 0.7738, 0.8465, 0.0063], ["O", "1a", 0.8213, 0.6626, 0.5419], ["O", "1a", 0.8352, 0.4422, 0.3081], ["O", "1a", 0.8565, 0.4712, 0.7186], ["O", "1a", 0.8809, 0.6112, 0.9856], ["O", "1a", 0.8886, 0.999, 0.3673], ["O", "1a", 0.9567, 0.8071, 0.8211], ["O", "1a", 0.9883, 0.2171, 0.8496], ["N", "1a", 0.2041, 0.2917, 0.6933], ["N", "1a", 0.3035, 0.7932, 0.291], ["N", "1a", 0.7044, 0.6922, 0.7906], ["N", "1a", 0.8036, 0.1924, 0.1939]], "relaxed_in": "r²SCAN+U (U = 1.4 eV on Ti)", "starting_structure": "a measured one from the Crystallography Open Database"}, "values": {"curie_temperature_K": null, "mean_field_temperature_K": null, "curie_weiss_temperature_K": 2.1, "model_keeps_the_order": false, "magnon_bandwidth_meV": null, "mean_spins_with_what_they_induce_μB": {"Ti1": 1.0, "Ti2": 1.0, "Ti3": 1.0, "Ti4": 1.0}, "chief_couplings": [{"pair": "Ti3–Ti4", "distance_Å": 5.93, "neighbours": 2, "J_meV": 0.05}, {"pair": "Ti1–Ti2", "distance_Å": 5.94, "neighbours": 1, "J_meV": 0.22}, {"pair": "Ti1–Ti2", "distance_Å": 5.94, "neighbours": 1, "J_meV": 0.08}, {"pair": "Ti2–Ti4", "distance_Å": 5.96, "neighbours": 1, "J_meV": -0.14}, {"pair": "Ti2–Ti4", "distance_Å": 5.96, "neighbours": 1, "J_meV": 0.0}, {"pair": "Ti1–Ti4", "distance_Å": 5.96, "neighbours": 1, "J_meV": 0.18}, {"pair": "Ti1–Ti4", "distance_Å": 5.99, "neighbours": 1, "J_meV": 0.06}, {"pair": "Ti1–Ti3", "distance_Å": 5.97, "neighbours": 1, "J_meV": 0.22}, {"pair": "Ti1–Ti3", "distance_Å": 5.97, "neighbours": 1, "J_meV": 0.09}, {"pair": "Ti2–Ti3", "distance_Å": 5.97, "neighbours": 1, "J_meV": 0.23}, {"pair": "Ti2–Ti3", "distance_Å": 5.99, "neighbours": 1, "J_meV": 0.08}]}, "ground_state": {"method": "r²SCAN+U", "program": "dft", "energy_above_hull_meV_per_atom": 0, "magnetic_order": "ferromagnetic", "kind_of_order_is_decided_in_this_method": false}, "notes_on_the_results": {"notes": ["They are fitted to E = −Σ J e·e over pairs of unit vectors, so a positive J favours parallel spins. There are 16 couplings, out to 8.0 Å, which take in those of longer bonds. Of the couplings, 4 are too small to tell from none, and taken as none. The fit has no separate term for 2 bonds within that reach, the shortest at 8.03 Å, so their couplings are either missing or taken in by others. The fit misses the energies by 0.00 meV per spin, where those energies span 0.47 meV per spin.", "All of one atom's couplings add up to: Ti1 +0.84, Ti2 +0.47, Ti3 +0.71, Ti4 +0.19 meV.", "Cooled in UppASD, the model ends in a spiral with a period of about 36 Å, 0.02 meV per spin below this order. That gain is 7.0% of the cooled state's energy. In that state the Ti1–Ti2 pairs at 5.94 Å that are parallel in this order have a mean cosine of +0.77, and the Ti2–Ti4 pairs at 5.96 Å that are parallel in this order have a mean cosine of −0.23.", "In a classical Monte Carlo (UppASD) the cooled state orders at 0.89 K, against 2.5 K in mean field. Since that state isn't the collinear order that was calculated, neither of its temperatures is given as a value.", "The remaining notes are on the crystal's structure and ground state.", "The crystal's relaxation began in space group P2_13 with 68 atoms in the primitive cell, and didn't keep that symmetry.", "The magnetic order is undecided, since the lowest states are too close to rank with confidence.", "The gap depends on the order: in r²SCAN+U and on the same k-points, another state, with opposed spins and no net moment, has a gap that is 0.05 eV wider."]}, "run_times": {"this_property": ["r²SCAN+U single point, 24 runs (spin-polarised): from 48 s (68 atoms, 16 k-points) to 1.7 min (136 atoms, 8 k-points) on 16 vCPUs (AMD EPYC), summing to 30 min.", "UppASD, classical Heisenberg Monte Carlo temperature scan with the model's ground state (4 spins and 12 couplings per cell, supercells of some thousands of spins): 43 s on 16 vCPUs (Intel Xeon).", "Together these used 8.1 vCPU-hours."]}}